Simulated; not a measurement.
{"formula": "GaP", "space_group": "F-43m", "property": "a dopant's or impurity's charge states, levels and formation energy", "of": {"defect": "Be on Ga's site"}, "series": ["Guests on Ga's site in GaP (F-43m)", "Be on Ga's site in different crystals"], "results": {"r²SCAN": {"method": {"name": "r²SCAN supercell at one k-point, searched from several starting structures in PBEsol, corrected for its size, and set against HSE06's band edges, with the energies of the states that are stable or nearly so from a larger supercell of 128 atoms", "program": "VASP 6.6.1 for the supercells and the alignment of the band edges, and our DFT code for the host's permittivities, gap in HSE06 and competing phases, with our own scripts for the search, the relaxations and the size correction", "known_error": "As it's run here, 23 levels of single acceptors were 0.20 eV from measured ones on average, or 48% of their mean depth, and mostly too deep. It gave no value for 1 more, which may be the harder ones. The tests of the method as it's run here weren't blind: the calculation, and our rules for which values count, were refined after results on those cases had been seen, though nothing was fitted to them. With earlier builds and no larger supercell, a blind test missed our pass mark on 15 acceptors, whose depths were 0.20 eV from measured ones on average (75% of the mean depth), and mostly too large. Formation energies were checked only for 8 interstitial 3d metals in Si, and were 0.43 eV (16%) from measured ones on average, and mostly too low.", "formation_energies": "They are VASP's, all lowered by 0.01 eV, which is our DFT code's difference from it on single points at a charge of −1, each with its own elements. That is because VASP's PAW files here are lighter."}, "values": {"host_band_gap_in_HSE06_eV": 2.26, "stable_charges": [0, -1], "transition_levels": [{"charges": "0/-1", "rests_on": "a hydrogen-like model with r²SCAN's band mass", "above_valence_band_eV": 0.06, "below_conduction_band_eV": 2.2, "kind": "shallow acceptor"}], "formation_energy_with_fermi_level_at_valence_band_top_eV": {"0": 0.89, "-1": 0.95}, "formation_energy_with_fermi_level_in_mid_gap_eV": -0.18, "growth_for_these_energies": {"favours_the_defect": "most", "chemical_potentials_from_elements_at_0_K_eV": {"Be": -0.23, "Ga": -0.56}, "in_equilibrium_with": ["solid Be₃P₂ (structure by analogy)", "solid BeP₂ from the Materials Project"]}}, "bader_charges": {"method": "Bader's partition of r²SCAN's density in our DFT code, on VASP's structures and spins, in units of e. They are usually much smaller than formal charges.", "by_the_cell's_charge": {"−1": {"guest": 1.61, "atom_that_it_replaces": 0.92, "nearest_neighbours": [{"element": "P", "count": 4, "mean_charge": -1.14, "in_the_perfect_crystal": -0.92}]}}}, "second_code": {"method": "Our DFT code repeated the stable states in r²SCAN as single points on VASP's structures and spins, with its own PAW files and its own energies of the elements. It then searched each for a lower electronic state, with the spin free and the atoms held. The structures, the band edges, any change in a larger supercell and any hydrogen-like estimate are taken from the first calculation, so those aren't checked.", "formation_energy_from_the_elements_in_mid_gap": {"VASP_eV": 0.16, "dft_eV": 0.15, "difference_as_percent": -3.1}, "search_by_charge": {"−1": "It found no state more than 0.05 eV lower."}}}, "HSE06": {"method": {"name": "HSE06 supercell at one k-point, with the atoms relaxed from where r²SCAN left them after a search in PBEsol, and corrected for its size, with r²SCAN's changes of energy in a larger supercell of 128 atoms", "program": "Our DFT code, after the semilocal runs in VASP 6.6.1, with our own scripts for the search, the relaxations and the size correction", "known_error": "As it's run here, 22 levels of single acceptors were 0.12 eV from measured ones on average, or 29% of their mean depth. It gave no value for 2 more, which may be the harder ones. The tests of the method as it's run here weren't blind: the calculation, and our rules for which values count, were refined after results on those cases had been seen, though nothing was fitted to them."}, "values": {"host_band_gap_eV": 2.26, "stable_charges": [0, -1], "transition_levels": [{"charges": "0/-1", "rests_on": "a hydrogen-like model with r²SCAN's band mass", "above_valence_band_eV": 0.06, "below_conduction_band_eV": 2.2, "kind": "shallow acceptor"}]}}, "DD-RSH-CAM": {"method": {"name": "DD-RSH-CAM supercell at one k-point, with the atoms relaxed from where r²SCAN left them after a search in PBEsol, and corrected for its size, with r²SCAN's changes of energy in a larger supercell of 128 atoms", "program": "Our DFT code, after the semilocal runs in VASP 6.6.1, with our own scripts for the search, the relaxations and the size correction", "known_error": "As it's run here, 20 levels of single acceptors were 0.53 eV from measured ones on average, or 122% of their mean depth, and mostly too deep. We count that as a miss. It gave no value for 4 more, which may be the harder ones. The tests of the method as it's run here weren't blind: the calculation, and our rules for which values count, were refined after results on those cases had been seen, though nothing was fitted to them."}, "values": {"host_band_gap_eV": 2.31, "stable_charges": [0, -1], "transition_levels": [{"charges": "0/-1", "rests_on": "a hydrogen-like model with r²SCAN's band mass", "above_valence_band_eV": 0.06, "below_conduction_band_eV": 2.25, "kind": "shallow acceptor"}]}}}, "agreement": "The functionals r²SCAN, HSE06 and DD-RSH-CAM agree that this defect can turn negative (an acceptor level), and that it is stable at a charge of 0 and −1. A level counts here however deep it is, and needn't dope the crystal. The one level that can be compared is (0/−1): r²SCAN, HSE06 and DD-RSH-CAM make it shallow by the same hydrogen-like model, and differ by under 1% of the gap. These results aren't independent: the hybrids start from r²SCAN's structures and spins, or from each other's, and try no other charge, and r²SCAN takes HSE06's band edges.", "formation_energy_from_the_elements_in_mid_gap": {"about": "The guest comes from its element at 0 K, and any atom that it replaces returns to its own, so no compound limits their chemical potentials. The Fermi level is in the middle of HSE06's gap, and each method has its own lowest charge there. The elements have r²SCAN's structures and magnetic orders in each method, but for weak moments and moves worth under 0.05 eV, and any change that r²SCAN found in a larger supercell is added in each. Unless it's noted otherwise, the r²SCAN and rev-vdW-DF2 values are VASP's, shifted by our DFT code's difference from it on single points in r²SCAN. The HSE06 value comes from the same code and supercells as its levels, with no dispersion forces. The rev-vdW-DF2 value comes from single points in VASP on r²SCAN's structures and spins, at each charge within 0.5 eV of the lowest in r²SCAN. HSE06's and rev-vdW-DF2's formation energies haven't been checked against measurements.", "r²SCAN": {"program": "VASP, shifted towards our DFT code", "charge": -1, "energy_eV": 0.15}, "HSE06": {"program": "our DFT code", "charge": -1, "energy_eV": 0.16, "by_charge_with_fermi_level_at_valence_band_top_eV": {"−1": 1.29}}, "rev-vdW-DF2": {"program": "VASP, shifted towards our DFT code", "charge": -1, "energy_eV": -0.14}, "agreement": {"on_the_sign": "they disagree", "spread_eV": 0.3, "spread_as_percent_of_the_mean_size": 200}}, "explaining_quantities": {"about": "These are for the first supercell, and the charges that came out stable, except those whose energy is only an estimate. Each functional relaxes from the last one's structure, and stops once it's predicted to gain under 8 meV more (16 in r²SCAN, after its first step), so distances may be a few hundredths of an Å off its own minimum, or still the last one's. One k-point can split bonds that should be equal, by as much as 6% for a soft centre in a narrow gap, and so a splitting of that size doesn't show a real distortion. A guest's move off its site may be false too. Orbitals are Kohn–Sham ones at the supercell's one k-point, which misses the band edges, and count from that functional's own valence-band top with no correction for the cell's charge, so they aren't transition levels. The nearest atoms needn't all be bonded.", "host_band_edges_on_r²SCAN's_structure_with_the_mean_potentials_aligned": {"r²SCAN": {"valence_band_top_eV": 0.0, "conduction_band_bottom_eV": 1.85}, "HSE06": {"valence_band_top_eV": -0.25, "conduction_band_bottom_eV": 2.01}}, "host_static_permittivity_in_r²SCAN_principal_values": [11.4, 11.4, 11.4], "r²SCAN": {"moments_and_shares": "within VASP's atomic spheres", "nearest_atoms_of_the_replaced_atom_Å": {"P": [2.36, 2.36, 2.36, 2.36]}, "by_charge": {"-1": {"nearest_atoms_Å": {"P": [2.21, 2.21, 2.22, 2.22]}, "guest_off_its_site_Å": 0.04, "largest_move_of_a_host_atom_Å": 0.17, "the_cell's_moment_μB": 0, "highest_filled_orbital": {"eV": -0.04, "percent_on_the_guest": 1}, "lowest_empty_orbital": {"eV": 2.3, "percent_on_the_guest": 1}}}}, "HSE06": {"moments_and_shares": "Hirshfeld's and Voronoi's, in our DFT code", "nearest_atoms_of_the_replaced_atom_Å": {"P": [2.36, 2.36, 2.36, 2.36]}, "by_charge": {"-1": {"nearest_atoms_Å": {"P": [2.21, 2.21, 2.21, 2.22]}, "guest_off_its_site_Å": 0.04, "largest_move_of_a_host_atom_Å": 0.17, "the_cell's_moment_μB": 0, "highest_filled_orbital": {"eV": -0.11, "percent_on_the_guest": 1}, "lowest_empty_orbital": {"eV": 2.73, "percent_on_the_guest": 1}}}}, "DD-RSH-CAM": {"moments_and_shares": "Hirshfeld's and Voronoi's, in our DFT code", "nearest_atoms_of_the_replaced_atom_Å": {"P": [2.36, 2.36, 2.36, 2.36]}, "by_charge": {"-1": {"nearest_atoms_Å": {"P": [2.2, 2.2, 2.21, 2.21]}, "guest_off_its_site_Å": 0.04, "largest_move_of_a_host_atom_Å": 0.18, "the_cell's_moment_μB": 0, "highest_filled_orbital": {"eV": -0.09, "percent_on_the_guest": 1}, "lowest_empty_orbital": {"eV": 2.79, "percent_on_the_guest": 1}}}}}, "structure": {"host": {"relaxed_in": "r²SCAN", "relaxed_by": "our DFT code", "cell": {"a": 5.452}, "sites": [["Ga", "4a", 0, 0, 0], ["P", "4c", 0.25, 0.25, 0.25]], "starting_structure": "a measured one from the Crystallography Open Database"}, "defect_in_r²SCAN": {"supercell_vectors_Å": [[-8.178, 0.0, 8.178], [0.0, 8.178, 8.178], [-8.178, 8.178, 0.0]], "the_16_nearest_atoms_from_the_guest_by_charge_Å": {"-1": [["P", 1.29, -1.25, -1.3], ["P", -1.3, -1.25, 1.29], ["P", 1.26, 1.31, 1.26], ["P", -1.27, 1.31, -1.27], ["Ga", 2.7, -2.66, -0.03], ["Ga", -0.03, -2.66, 2.7], ["Ga", 0.02, -2.66, -2.71], ["Ga", -2.71, -2.66, 0.02], ["Ga", 2.69, 0.06, 2.69], ["Ga", -2.7, 0.06, -2.69], ["Ga", 2.69, 0.02, -2.7], ["Ga", -2.71, 0.02, 2.69], ["Ga", 2.69, 2.73, 0.01], ["Ga", 0.01, 2.73, 2.69], ["Ga", -0.02, 2.73, -2.69], ["Ga", -2.7, 2.73, -0.02]]}}}, "notes": {"on all the methods": ["Charges from +1 to −1 were calculated, in a supercell of 54 atoms whose images lie 11.6 Å apart. There, at one mean-value k-point, away from Γ, VASP relaxed 15 defect structures with PBEsol, and then, with r²SCAN, the best at each charge that the defect held. A relaxation stops, often at its first step in the second functional, once it is predicted to gain under 4 meV more in the first or 8 meV in the second (16 after its first step), and that gain is counted. One that runs out of steps may have up to 50 meV left. The size correction (after Kumagai and Oba) uses a static permittivity of 11.4. Of the structures in PBEsol, 4 began from random distortions, at a charge of −1. Where PBEsol left other forms near the best there, the lowest few were relaxed in r²SCAN too. Last, one in PBEsol began from the best structure of a nearby charge. That stage found no clearly lower state that is counted.", "Only the nearest neighbours are listed, so longer bonds may be left out.", "Every value leaves out spin–orbit coupling, which in r²SCAN narrows the host's gap by 0.03 eV (1%).", "The host was relaxed with its symmetry kept. On a coarser k-mesh that both codes took, VASP's gap with the supercell's PAW files differs from our DFT code's in HSE06 by +0.000 eV (+0.0%), and in DD-RSH-CAM by +0.011 eV (+0.5%).", "DD-RSH-CAM's share of exact exchange comes from the electronic permittivity in r²SCAN, and wasn't made self-consistent. Fitted to the screening in the random-phase approximation on r²SCAN's bands, its inverse range is 1.25 Å⁻¹.", "The search can still miss a lower structure. In 91 settled defects of a random sample, twelve further random starting structures at each charge that they held lowered the least energy at some Fermi level by over 0.1 eV in 11, in r²SCAN's first supercell. The median of those falls was 0.4 eV (17% of the gap), and the largest 1.9 eV. Counting unstable charges too, 27 of 424 states fell by over 0.1 eV. This record's values include no such further random structures.", "To scale any error here, 0.1 eV is 4.4% of this crystal's gap in HSE06. The tests and other runs of ours that the methods' notes cite mostly used earlier builds of the programs."], "on r²SCAN": ["Aligned by the mean electrostatic potential, HSE06's valence-band top lies 0.25 eV below r²SCAN's, and its conduction-band bottom 0.16 eV above r²SCAN's, whose gap is 1.85 eV with the supercell's settings. Unless it is said below, a deep level stays put while those edges move, so its depth changes by that edge's shift.", "With r²SCAN, VASP also relaxed the states that are stable or nearly so in a larger supercell, of 128 atoms whose images lie 15.4 Å apart, and corrected them likewise. That changed their energies by 0.00 eV at −1. The results include those changes, while the structures are the first cell's. Any other charge takes the change of the nearest one that was repeated. Counting from the valence-band top, the first cell alone gave (0/−1) shallow, about 0.059 eV from the valence-band top by a hydrogen-like model.", "The level (0/−1) is shallow: no deeper state of its hole was found by a search that began in PBEsol, and a hydrogen-like model with a calculated band mass of 0.57 free-electron masses binds it by roughly 0.059 eV.", "At a charge of −1, it has 4 P at 2.22 Å, where Ga had 4 P at 2.36 Å.", "With the Fermi level at the valence-band top, the formation energy is 1.73 eV at a charge of +1. By these runs that charge is never stable, and in a larger cell the defect may not keep it.", "With the Fermi level less than 1.31 eV below the conduction-band bottom its energy is below zero, so it would form until it had pushed the Fermi level back.", "The chemical potentials rest on energies at 0 K in r²SCAN, by our DFT code, of the elements, the host and any competing phases, each relaxed within its symmetry and searched for lower magnetic states in small cells. Those phases were picked from lists of known and predicted crystals by earlier calculations and learned potentials' estimates, so one may have been missed. Unmeasured cells that seem to be only the host with a little of the guest weren't counted."], "on HSE06": ["Our DFT code then relaxed the perfect cell and three of the defect's structures in HSE06, on the same lattice. The perfect cell's atoms hardly moved. The valence-band top is the perfect cell's highest level, moved by HSE06's step from its k-point to the true top, and the gap of 2.3 eV is HSE06's by our DFT code.", "At each structure's end our DFT code searched for a lower electronic state, with the net spin free. The atoms were held in that search, so it can miss a state that is lower only once they have moved. For the states that count it found none more than 0.03 eV lower.", "With r²SCAN, VASP also relaxed the states that are stable or nearly so in a larger supercell, of 128 atoms whose images lie 15.4 Å apart, and corrected them likewise. That changed their energies by 0.00 eV at −1. HSE06 wasn't run in that cell, and its energies at those charges are given the same changes. Any other charge takes the change of the nearest one that was repeated.", "As the Fermi level rises through the gap, the defect's charge goes from 0 to −1. (0/−1) is shallow: no deeper state of its hole was found, and a hydrogen-like model with a calculated band mass of 0.57 free-electron masses binds it by roughly 0.059 eV. No positive state was found to be stable in the gap (though the crossing (+1/−1) lies only 0.38 eV inside the valence band).", "Counting from the valence-band top, the study from r²SCAN's energies, in the same gap, has (0/−1) shallow, about 0.059 eV from the valence-band top by a hydrogen-like model.", "At a charge of −1, it has 4 P at 2.21 Å, where Ga had 4 P at 2.36 Å.", "In HSE06 some of the charge is in a band at a charge of 0, so that state is left out.", "The defect's own relaxation in HSE06 gained 0.02 eV at +1 and 0.00 eV at −1.", "These further numbers aren't settled. A state at a charge of 0 isn't counted, since some of the charge is in a band. If it is counted, then by HSE06's own states, at +1, 0 and −1, (0/−1) lies 0.15 eV above the valence-band top. The energy of so spread a hole depends on the cell. At its one k-point, the perfect crystal's highest filled level lies 0.18 eV below the valence-band top, and the hole gains up to 0.12 eV by exchange with itself.", "A shallow level's depth isn't the hybrid's own, since the model takes the mass and permittivity that the study in r²SCAN used."], "on DD-RSH-CAM": ["Our DFT code then relaxed the perfect cell and three of the defect's structures in DD-RSH-CAM, on the same lattice. The perfect cell's atoms hardly moved. The valence-band top is the perfect cell's highest level, moved by DD-RSH-CAM's step from its k-point to the true top, and the gap of 2.3 eV is DD-RSH-CAM's by our DFT code. DD-RSH-CAM's share of exact exchange falls from 100% at short range to 11% at long range, which is the inverse of the crystal's electronic permittivity, and is half way between at 0.4 Å.", "At each structure's end our DFT code searched for a lower electronic state, with the net spin free. The atoms were held in that search, so it can miss a state that is lower only once they have moved. For the states that count it found none more than 0.03 eV lower.", "With r²SCAN, VASP also relaxed the states that are stable or nearly so in a larger supercell, of 128 atoms whose images lie 15.4 Å apart, and corrected them likewise. That changed their energies by 0.00 eV at −1. DD-RSH-CAM wasn't run in that cell, and its energies at those charges are given the same changes. Any other charge takes the change of the nearest one that was repeated.", "As the Fermi level rises through the gap, the defect's charge goes from 0 to −1. (0/−1) is shallow: no deeper state of its hole was found, and a hydrogen-like model with a calculated band mass of 0.57 free-electron masses binds it by roughly 0.059 eV. No positive state was found to be stable in the gap (though the crossing (+1/−1) lies only 0.30 eV inside the valence band).", "Counting from the valence-band top, the study from r²SCAN's energies, in HSE06's gap of 2.3 eV, has (0/−1) shallow, about 0.059 eV from the valence-band top by a hydrogen-like model.", "At a charge of −1, it has 4 P at 2.20 Å, where Ga had 4 P at 2.36 Å.", "At a charge of +1 it can rearrange, but the best such structure that was found misses being stable by 0.66 eV where it comes nearest: it has 4 P at 2.08 to 2.48 Å, where Ga had 4 P at 2.36 Å, and lies 0.5 Å off the site, and one P atom has moved 1.0 Å towards the defect's site, and two P have formed a bond of 2.37 Å.", "In DD-RSH-CAM some of the charge is in a band at a charge of 0, so that state is left out.", "The defect's own relaxation in DD-RSH-CAM gained 0.03 eV at +1 and 0.01 eV at −1.", "These further numbers aren't settled. A state at a charge of 0 isn't counted, since some of the charge is in a band. If it is counted, then by DD-RSH-CAM's own states, at +1, 0 and −1, (0/−1) lies 0.25 eV above the valence-band top. The energy of so spread a hole depends on the cell. At its one k-point, the perfect crystal's highest filled level lies 0.17 eV below the valence-band top, and the hole gains up to 0.19 eV by exchange with itself.", "A shallow level's depth isn't the hybrid's own, since the model takes the mass and permittivity that the study in r²SCAN used."]}, "run_times": ["HSE06 single point, with a search for lower states, in our DFT code (54 atoms): 87 s on 8 vCPUs (AMD EPYC).", "HSE06 relaxation, with a search for lower states, in our DFT code, 4 runs (54 atoms): 44 to 329 s each on 8 vCPUs (AMD EPYC, Intel Xeon).", "HSE06 band edges of the host in our DFT code (2 atoms): 6 s on 16 vCPUs (AMD EPYC).", "DD-RSH-CAM single point, with a search for lower states, in our DFT code (54 atoms): 125 s on 8 vCPUs (AMD EPYC).", "DD-RSH-CAM relaxation, with a search for lower states, in our DFT code, 4 runs (54 atoms): 57 to 273 s each on 8 vCPUs (AMD EPYC, Intel Xeon).", "DD-RSH-CAM band edges of the host in our DFT code (2 atoms): 6 s on 16 vCPUs (AMD EPYC).", "HSE06 single point of a reference in our DFT code, 2 runs (2 to 4 atoms): 12 to 23 s each on 8 vCPUs (AMD EPYC).", "r²SCAN single point, with a search for lower states, in our DFT code, 2 runs (54 atoms): 26 to 28 s each on 8 vCPUs (AMD EPYC, Intel Xeon).", "r²SCAN single point of a reference in our DFT code, 2 runs (2 to 4 atoms): 3 to 6 s each on 8 vCPUs (AMD EPYC)."]}